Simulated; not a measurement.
{"formula": "CaMgZn4", "space_group": "F-43m", "property": "relaxed structure and formation energy", "method": {"name": "r²SCAN", "program": "dft", "known_error": "On alloys and other crystals with few anions or none in our tests, it missed measured formation enthalpies by 0.05 eV per atom and volumes by 1.5% on average. Its competing phases and elements may have used any of our builds. Put on one zero, their energies agreed within 0.13 meV per atom in nine of ten, but about one magnetic run in fifty ended in another state."}, "notes": ["A learned potential took the relaxation's first steps, and DFT finished it. No distortion of lower symmetry was looked for, except any that an order of spins or orbitals brings, so the crystal may be unstable against one.", "The hull is built from a list of measured and predicted phases of these elements, in the same method. Most of those were relaxed by a learned potential and then loosely by DFT, which in a few left the potential's cell as it was.", "The states at the Fermi level are averaged over about 0.1 eV.", "The formation energy is relative to fcc Ca, hcp Mg and hcp Zn.", "Our list of phases has no other structure of this formula, so none was compared."], "values": {"formation_energy_eV_per_atom": -0.215, "energy_above_hull_meV_per_atom": 44, "cohesive_energy_eV_per_atom": 1.83, "band_gap_eV": 0.0, "states_at_fermi_level_per_eV_per_atom": 0.34, "unenhanced_sommerfeld_coefficient_mJ_per_K2_per_mol_of_atoms": 0.81, "density_g_per_cm3": 5.05, "volume_Å3_per_atom": 17.88, "magnetic_order": "none", "dimensions_of_bonding": 3, "is_polar": false, "nearest_neighbours_Å": {"Zn–Zn": 2.66, "Ca–Zn": 3.13, "Mg–Zn": 3.13}, "neighbours": {"Ca": "12 Zn at 3.13 Å and 4 Mg at 3.27 Å", "Mg": "12 Zn at 3.13 Å and 4 Ca at 3.27 Å", "Zn": "6 Zn (3 at 2.66 and 3 at 2.67 Å), 3 Ca at 3.13 Å and 3 Mg at 3.13 Å [icosahedron]"}, "lowest_mixture_of_other_formulas": [{"formula": "CaMgZn5", "space_group": "Pnma", "share_of_atoms": 0.833, "formation_energy_eV_per_atom": -0.263, "structure_is_from": "Alexandria"}, {"formula": "CaMg2Zn", "space_group": "Cmcm", "share_of_atoms": 0.095, "formation_energy_eV_per_atom": -0.175, "structure_is_from": "OQMD"}, {"formula": "CaZn2", "space_group": "Imma", "share_of_atoms": 0.071, "formation_energy_eV_per_atom": -0.318, "structure_is_from": "the Materials Project"}], "energy_above_that_mixture_meV_per_atom": 44}, "structure": {"cell": {"a": 7.542}, "sites": [["Ca", "4a", 0, 0, 0], ["Mg", "4c", 0.25, 0.25, 0.25], ["Zn", "16e", 0.6253, 0.6253, 0.6253]], "relaxed_in": "r²SCAN", "before_relaxation": {"source": "a calculated one from the Alexandria database", "space_group": "F-43m", "cell": {"a": 7.64}, "sites": [["Ca", "4a", 0, 0, 0], ["Mg", "4c", 0.25, 0.25, 0.25], ["Zn", "16e", 0.6252, 0.6252, 0.6252]]}}, "notes_on_the_results": {"notes": ["No lower state came from starting with parallel spins."]}, "run_times": {"relaxation_and_ground_state": ["The learned potential PET-MAD, first guess at the structure, which DFT may not use (6 atoms): 13 s on 4 vCPUs (Intel Xeon).", "r²SCAN single point, 5 runs (6 atoms): from 6 s (7×7×7 k-mesh, light settings) to 10 s (1,024 k-points) on 4 vCPUs (AMD EPYC), summing to 43 s.", "r²SCAN relaxation (6 atoms, 7×7×7 k-mesh, 4 steps): 10 s on 4 vCPUs (AMD EPYC).", "r²SCAN single point with band energies (6 atoms, 432 k-points, bands at 83 k-points): 13 s on 4 vCPUs (AMD EPYC).", "Together these used 5.3 vCPU-minutes."]}}